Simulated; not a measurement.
{"formula": "Nb12GaSn3", "space_group": "Pmmm", "property": "relaxed structure and formation energy", "method": {"name": "r²SCAN", "program": "dft", "known_error": "On alloys and other crystals with few anions or none in our tests, it missed measured formation enthalpies by 0.05 eV per atom and volumes by 1.5% on average. Its competing phases and elements may have used any of our builds. Put on one zero, their energies agreed within 0.13 meV per atom in nine of ten, but about one magnetic run in fifty ended in another state."}, "notes": ["A learned potential took the relaxation's first steps, and DFT finished it. No distortion of lower symmetry was looked for, except any that an order of spins or orbitals brings, so the crystal may be unstable against one.", "The values with spin–orbit coupling rest on a further run, with no atom moved. All the others leave it out.", "The hull is built from a list of measured and predicted phases of these elements, in the same method. Most of those were relaxed by a learned potential and then loosely by DFT, which in a few left the potential's cell as it was.", "In our tests the cohesive energies of 22 transition metals missed by 0.4 eV per atom on average, and a compound carries its elements' errors in proportion.", "The states at the Fermi level are averaged over about 0.1 eV.", "A label such as Nb1 counts that element's sites, in the structure's order.", "The formation energy is relative to bcc Nb, α-Ga and grey Sn.", "Our list of phases has no other structure of this formula, so none was compared.", "r²SCAN puts grey tin, the reference for Sn, about 0.1 eV per atom too far below white tin, the metal (against the real difference in Mehl et al., arXiv:2010.07168). So a metal's formation energy can be about 0.1 eV too high for each Sn atom, as our fit to measured intermetallics also finds, with a wide scatter. That changes its energy above the hull only where elemental Sn is a competing phase."], "values": {"formation_energy_eV_per_atom": -0.221, "energy_above_hull_meV_per_atom": 19, "cohesive_energy_eV_per_atom": 5.83, "band_gap_eV": 0.0, "states_at_fermi_level_per_eV_per_atom": 1.47, "unenhanced_sommerfeld_coefficient_mJ_per_K2_per_mol_of_atoms": 3.47, "density_g_per_cm3": 8.74, "volume_Å3_per_atom": 18.3, "magnetic_order": "none", "formation_energy_with_spin_orbit_eV_per_atom": -0.222, "band_gap_with_spin_orbit_eV": 0.0, "states_at_fermi_level_with_spin_orbit_per_eV_per_atom": 1.47, "dimensions_of_bonding": 3, "is_polar": false, "nearest_neighbours_Å": {"Nb–Nb": 2.51, "Nb–Ga": 2.87, "Nb–Sn": 2.94}, "neighbours": {"Nb1 and Nb3": "10 Nb (2 at 2.51 to 2.77 and 8 at 3.14 to 3.23 Å), 2 Ga at 2.92 Å and 2 Sn at 2.97 Å", "Nb2 and Nb4": "10 Nb (2 at 2.59 to 2.68 and 8 at 3.23 to 3.30 Å) and 4 Sn at 2.94 to 2.96 Å", "Nb5": "10 Nb (2 at 2.61 to 2.66 and 8 at 3.14 to 3.30 Å), 1 Ga at 2.87 Å and 3 Sn (2 at 2.96 and 1 at 3.01 Å)", "Ga": "12 Nb (4 at 2.87 and 8 at 2.92 Å) [distorted icosahedron]", "Sn1 and Sn2": "12 Nb at 2.94 to 3.01 Å [icosahedron]"}, "lowest_mixture_of_other_formulas": [{"formula": "Nb3Sn", "space_group": "Pm-3n", "share_of_atoms": 0.75, "formation_energy_eV_per_atom": -0.226, "structure_is_from": "the Materials Project"}, {"formula": "Nb3Ga2", "space_group": "P4/mbm", "share_of_atoms": 0.156, "formation_energy_eV_per_atom": -0.449, "structure_is_from": "the Materials Project"}, {"formula": "Nb", "share_of_atoms": 0.094}], "energy_above_that_mixture_meV_per_atom": 19}, "structure": {"cell": {"a": 5.277, "b": 5.271, "c": 10.526}, "sites": [["Nb", "2i", 0.2623, 0, 0], ["Nb", "2j", 0.2456, 0, 0.5], ["Nb", "2r", 0, 0.5, 0.1198], ["Nb", "2r", 0, 0.5, 0.3731], ["Nb", "4v", 0.5, 0.2522, 0.2424], ["Ga", "1f", 0.5, 0.5, 0], ["Sn", "1h", 0.5, 0.5, 0.5], ["Sn", "2q", 0, 0, 0.2496]], "relaxed_in": "r²SCAN", "before_relaxation": {"source": "a calculated one from the Alexandria database", "space_group": "Pmmm", "cell": {"a": 5.307, "b": 5.32, "c": 10.55}, "sites": [["Nb", "2i", 0.2603, 0, 0], ["Nb", "2j", 0.2495, 0, 0.5], ["Nb", "2r", 0, 0.5, 0.122], ["Nb", "2r", 0, 0.5, 0.3728], ["Nb", "4v", 0.5, 0.2509, 0.2431], ["Ga", "1f", 0.5, 0.5, 0], ["Sn", "1h", 0.5, 0.5, 0.5], ["Sn", "2q", 0, 0, 0.2502]]}}, "notes_on_the_results": {"notes": ["The relaxed crystal is itself among the listed phases, one from Alexandria.", "No lower state came from starting with parallel or opposed spins."]}, "run_times": {"relaxation_and_ground_state": ["The learned potential PET-MAD, first guess at the structure, which DFT may not use (16 atoms): 12 s on 4 vCPUs (AMD EPYC).", "r²SCAN single point, 9 runs (16 atoms): from 15 s (144 k-points, light settings) to 94 s (144 k-points, spin-polarised, light settings) on 4 vCPUs, summing to 6.3 min.", "r²SCAN single point, 6 runs (16 atoms, 144 k-points, spin-polarised, light settings): 9 to 58 s each on 16 vCPUs (AMD EPYC), summing to 2.3 min.", "r²SCAN relaxation (16 atoms, 144 k-points, 5 steps): 49 s on 4 vCPUs (Intel Xeon 6975P-C).", "r²SCAN single point with band energies (16 atoms, 180 k-points, bands at 162 k-points): 1.8 min on 4 vCPUs (Intel Xeon Platinum 8259CL).", "r²SCAN single point with density of states (16 atoms, 64 k-points, 512-point k-mesh for the density of states): 61 s on 4 vCPUs (Intel Xeon Platinum 8375C).", "r²SCAN+SOC single point with density of states (16 atoms, 64 k-points, 512-point k-mesh for the density of states): 72 s on 16 vCPUs (AMD EPYC).", "Together these used 96 vCPU-minutes."]}}